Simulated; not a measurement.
{"formula": "Hf2CuAl3", "space_group": "R-3m", "property": "optical response and colour of a metal", "method": {"name": "r²SCAN", "program": "dft", "known_error": "In our tests on 21 metals, its reflectance near 633 nm missed the measured one by 4 percentage points in the median, but by 19 to 28 in copper, TiN and AuAl₂, and in an earlier test by 38 in VN."}, "notes": ["The spectrum is that of independent particles, without local fields or spin–orbit coupling. The free electrons' damping isn't calculated, but taken as 0.1 eV. The transitions between bands are smeared by 0.1 eV, and their lifetimes, which would smooth peaks and dips, are left out.", "A reflectance is a flat surface's at normal incidence, and the colour is that of its mirror reflection in daylight. They and ε are means over polarisations. The film is free-standing and has that mean ε, and the sunlight is AM1.5G. The sphere is far smaller than the wavelength, and a value for a range is a mean over photon energy.", "These are the figures of the magnetic order that is given, and can change much with that order. The plasma energy and colour can be far off if the moments are false.", "The lowest plasmon is taken as the first energy at which ε₁ rises through zero with an ε₂ under 2, or under 5 if that zero is sharp. The strongest peak of energy loss can lie far higher. Over 8 eV ε₁ often grazes zero, so the plasmon can be many eV wide, and another zero could have counted. Its energy hasn't been tested against measurement."], "caution": "The crystal's structure or ground state is in some doubt; see the notes after the results.", "structure": {"cell": {"a": 5.243, "c": 12.404}, "sites": [["Hf", "6c", 0, 0, 0.3752], ["Cu", "3a", 0, 0, 0], ["Al", "9d", 0.5, 0, 0.5]], "relaxed_in": "r²SCAN", "starting_structure": "a calculated one from the Materials Project"}, "values": {"unscreened_plasma_energy_of_free_electrons_eV": 3.77, "polarisation_of_plasmon_and_onset": "none, as they are those of the mean ε", "lowest_plasmon_eV": 16.22, "interband_onset_eV": null, "reflectance_percent": {"450 nm": 51, "550 nm": 50, "633 nm": 49, "650 nm": 49}, "permittivity_at_633_nm": {"ε1": 4.0, "ε2": 18}, "interband_ε2": {"0.5 eV": 55, "0.75 eV": 47, "1 eV": 27, "1.25 eV": 23, "1.5 eV": 23, "2 eV": 18, "3 eV": 15, "5 eV": 9.7}, "colour_CIELAB": {"L*": 76, "a*": -1, "b*": -1, "C*": 2}, "sunlight_absorbed_by_an_opaque_piece_percent": 45, "daylight_through_a_10_nm_film_percent": 23, "width_of_hyperbolic_range_eV": 0.0, "absorption_of_a_small_sphere_in_water_um2_per_um3": {"400 to 700 nm": 13, "700 to 1350 nm": 5.9}, "mean_interband_ε2_from_800_to_2500_nm": 33}, "ground_state": {"method": "r²SCAN", "program": "dft", "energy_above_hull_meV_per_atom": 0, "magnetic_order": "ferromagnetic", "kind_of_order_is_decided_in_this_method": false}, "notes_on_the_results": {"notes": ["The DFT code found the electrons' ground state again for the spectrum, with its own PAW datasets, at the structure that an earlier build had relaxed. Its warning of lost_moment is only that some moments ended smaller than they began. We checked that they keep the ground state's order, and roughly its sizes. The spectrum's ε₁ includes, at each photon energy, the part from the empty bands above those that are summed, and from the atoms' cores where their datasets allow that.", "The free electrons' plasma energy is 3.77 eV (3.7 across c and 3.9 along c). The mean ε₁ first rises through zero at 1.20 eV, but with an ε₂ of 24 that is too damped to count as a plasmon. The lowest zero that is sharp, or has little loss, is the plasmon at 16.22 eV.", "The mean ε₂ of the transitions between bands is already over 1 at 0.3 eV, the lowest energy that is looked at, so no onset is given. A clear window, in which it stays under 1 just above the plasmon, is looked for only where the plasmon lies under 5 eV.", "At 633 nm, depending on the polarisation, it reflects 50% across c and 47% along c, a contrast of 3 points.", "The absorption of a small sphere of it in water has no strong, clear peak between 0.5 and 5 eV, but rises to 52 μm² per μm³ by 5 eV. The sphere's plasmon needs ε₁ near −3.5 and a small ε₂.", "From 2.48 eV to 3.21 eV, ε₁ is negative for one polarisation and positive for another, and that is the widest of several such stretches. But to count as hyperbolic it has to be larger in size than ε₂ in both, and no such range is 0.05 eV wide. Within that stretch it comes nearest at 2.57 eV, where ε is 2.9 + 16i across c and −4.3 + 25i along c.", "ε₁ only grazes zero at the plasmon of 16.22 eV, so a small change in ε₁ would remove that crossing. At energies just above the plasmon it stays under 0.03, and it turns negative again at 16.58 eV. Its widest positive stretch after that is from 17.44 eV to the spectrum's end, at 23.13 eV.", "The remaining notes are on the crystal's structure and ground state.", "The magnetic order is undecided, since the lowest states are too close to rank with confidence. DFT often gives a metal weak moments that the real one lacks, so this one's may not be real."]}, "run_times": {"this_property": ["r²SCAN single point with independent-particle optics (6 atoms, 1,024 k-points, 41 empty bands, k·p interpolation between the k-points, spin-polarised): 81 s on 16 vCPUs (Intel Xeon)."]}}